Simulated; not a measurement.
{"formula": "Cr5O8", "space_group": "C2/m", "property": "magnetocrystalline anisotropy and orbital moments", "method": {"name": "r²SCAN with spin–orbit coupling, by second variation with a local stand-in for r²SCAN's exchange–correlation kernel in the spins' response", "program": "dft", "known_error": "On 20 ferromagnetic metals in our tests, given their measured structures and orders, it had the measured easy direction for 15 and the anisotropy constant within a factor of two for 10, but another order can reverse its sign."}, "notes": ["The finest k-mesh has 2,592 points, with 80 empty bands and a smearing of 0.1 eV.", "The remaining notes are on the crystal's structure and ground state.", "r²SCAN+U can choose the wrong magnetic order, or give one to a crystal that really has none."], "caution": "The crystal's structure or ground state is in some doubt; see the notes after the results.", "structure": {"cell": {"a": 9.177, "b": 5.837, "c": 4.773, "beta": 89.57}, "sites": [["Cr", "2a", 0, 0, 0], ["Cr", "4h", 0, 0.2522, 0.5], ["Cr", "4i", 0.2769, 0, 0.9871], ["O", "4i", 0.1163, 0, 0.3294], ["O", "4i", 0.3983, 0, 0.6741], ["O", "8j", 0.1323, 0.2323, 0.8375]], "relaxed_in": "r²SCAN+U (U = 1 eV on Cr)", "starting_structure": "a guess, made by putting other elements into another crystal's structure, and relaxing or resizing it with learned potentials"}, "values": {"anisotropy_constant_MJ_per_m3": null}, "ground_state": {"method": "r²SCAN+U", "program": "dft", "energy_above_hull_meV_per_atom": 80, "magnetic_order": "ferrimagnetic"}, "notes_on_the_results": {"notes": ["None of the figures below is given as a value, since it is an oxide or a halide that comes out as a metal, which is often false and then spoils the anisotropy.", "Spin–orbit coupling is added to the collinear state by second variation. In r²SCAN the spin moments within atomic spheres are Cr1 −2.14, Cr2 2.20, Cr3 2.19, O2 −0.07 μB. This calculation leaves out the U, so its moments and gap differ from the ground state's. The net spin moment gives μ₀M = 0.73 T.", "The easiest direction comes out as [−0.22 0 1]. Spins along b cost 0.0092 meV per magnetic atom more, and along [1 0 0.79], the hardest, 0.0408. The barrier between the first two is K = 0.058 MJ/m³, to within about 0.005 from the k-points and their smearing.", "Orbital moments within atomic spheres, in second variation, with the spins along [−0.22 0 1] and then along b, and positive where parallel to the atom's spin: Cr1 −0.019 and −0.017; Cr2 −0.029 and −0.027; Cr3 −0.028 and −0.028 μB.", "In the calculated order, spins are opposed in all of the Cr1–Cr3 pairs at 2.54 Å and in all of the Cr1–Cr2 pairs at 2.80 Å. An element's sites are numbered as they come in the structure. The real crystal's pattern can be another.", "The remaining notes are on the crystal's structure and ground state.", "The crystal's relaxation moved far from the starting structure.", "The crystal comes out as a metal with its U, which suits insulators: a U favours moments, and an order of charges or orbitals that would open a gap can be missed."]}, "run_times": {"this_property": ["r²SCAN single point with force-theorem magnetic anisotropy, 2 runs (13 atoms, 324 k-points, spin-polarised): 70 s and 4.2 min (2,592-point k-mesh for the non-self-consistent bands) on 16 vCPUs (Intel Xeon).", "pymatgen, Ewald sums of magnetic dipoles: 1 s on 4 vCPUs (Intel Xeon).", "Together these used 86 vCPU-minutes."]}}